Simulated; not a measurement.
{"formula": "CaMgAl3", "space_group": "I-4m2", "property": "plasma frequency and Fermi velocity", "method": {"name": "r²SCAN", "program": "The DFT code and BoltzTraP2 26.3.1", "known_error": "In our tests on 28 metals, its plasma frequencies missed the measured ones by 13% in the median and were mostly too high, most of all in the magnets Fe and FeSn, at 1.7 and 2.6 times the measured."}, "notes": ["BoltzTraP2 interpolated the bands from 180 irreducible k-points. The sums over the Fermi surface are at 300 K, without spin–orbit coupling. The plasma frequency is Drude's, unscreened. All electrons are taken to have one mean free path λ, which isn't calculated. Correlations that make electrons heavier are left out."], "structure": {"cell": {"a": 4.352, "c": 11.75}, "sites": [["Ca", "2a", 0, 0, 0], ["Mg", "2c", 0, 0.5, 0.25], ["Al", "2d", 0, 0.5, 0.75], ["Al", "4e", 0, 0, 0.3915]], "relaxed_in": "r²SCAN", "starting_structure": "a calculated one from the Open Quantum Materials Database"}, "values": {"plasma_frequency_eV": 4.37, "rms_fermi_velocity_1e5_m_per_s": 8.51, "resistivity_times_mean_free_path_1e-16_ohm_m2": 22.7, "lowest_plasma_frequency_eV": 2.96, "highest_plasma_frequency_eV": 4.93, "resistivity_times_mean_free_path_along_best_axis_1e-16_ohm_m2": 18.1, "resistivity_times_mean_free_path_along_worst_axis_1e-16_ohm_m2": 46.0}, "ground_state": {"method": "r²SCAN", "program": "dft", "energy_above_hull_meV_per_atom": 23, "magnetic_order": "none"}, "notes_on_the_results": {"notes": ["The plasma frequency is 4.93 eV in the ab plane and 2.96 along c, with a root mean square of 4.37. On their own k-mesh, these sums have 0.22 states per eV and atom at the Fermi level.", "The resistivity times λ is 18.1 × 10⁻¹⁶ Ω m² in the ab plane and 46.0 along c, with a harmonic mean of 22.7."]}, "run_times": {"this_property": ["r²SCAN single point with band energies, 3 runs (5 atoms, 400 k-points): from 10 s (bands at 87 k-points) to 14 s (bands at 180 k-points) on 4 vCPUs (AMD EPYC), summing to 37 s.", "BoltzTraP2, band interpolation and Boltzmann transport, 2 runs (5 atoms, 3 bands): 7 s (87 irreducible k-points) and 11 s (180 irreducible k-points) on 4 vCPUs (AMD EPYC).", "Together these used 3.7 vCPU-minutes."]}}